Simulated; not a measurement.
{"formula": "V2O3F", "space_group": "Amm2", "property": "relaxed structure and formation energy", "method": {"name": "r²SCAN+U (U = 1 eV on V)", "program": "dft", "known_error": "On oxides and halides with a U in our tests, it missed measured formation enthalpies by 0.03 eV per atom and volumes by 1% on average. Its competing phases and elements may have used any of our builds. Put on one zero, their energies agreed within 0.13 meV per atom in nine of ten, but about one magnetic run in fifty ended in another state."}, "notes": ["A learned potential took the relaxation's first steps, and DFT finished it. No distortion of lower symmetry was looked for, except any that an order of spins or orbitals brings, so the crystal may be unstable against one.", "The hull is built from a list of measured and predicted phases of these elements, in the same method. Most of those were relaxed by a learned potential and then loosely by DFT, which in a few left the potential's cell as it was.", "The energies of the metals with a U, and of O₂, F₂ and Cl₂, each have a shift that is fitted to measured formation enthalpies.", "In our tests on fluorides of Cr and Co, the method favoured the metal's higher valence by about 0.2 eV per metal atom, which bears on the energy above the hull.", "A label such as V1 counts that element's sites, in the structure's order.", "The formation energy is relative to V's fitted energy, O₂'s fitted energy and F₂'s fitted energy.", "The relaxed crystal is itself among the listed phases, one from the Materials Project.", "In our tests on oxides, the gap in r²SCAN with a U missed measured ones by 0.5 eV on average, and was about as often too wide as too narrow.", "r²SCAN+U can choose the wrong magnetic order, or give one to a crystal that really has none."], "caution": "Some of these results are doubtful; see the notes after them.", "values": {"formation_energy_eV_per_atom": -2.665, "energy_above_hull_meV_per_atom": 5, "band_gap_eV": 0.49, "gap_is_direct": false, "least_direct_gap_eV": 0.76, "density_g_per_cm3": 4.47, "volume_Å3_per_atom": 10.46, "magnetic_order": "ferromagnetic", "kind_of_order_is_decided_in_this_method": true, "net_moment_μB_per_formula_unit": 3.0, "dimensions_of_bonding": 3, "is_polar": true, "nearest_neighbours_Å": {"V–O": 1.76, "V–F": 2.03}, "neighbours": {"V1": "5 O (1 at 1.76 and 4 at 1.95 Å) and 1 F at 2.26 Å [VO₅F octahedron, uneven bonds, angles 78 to 100°]", "V2": "4 O (2 at 1.92 and 2 at 1.97 Å) and 2 F at 2.03 Å [VO₄F₂ octahedron, angles 84 to 98°]", "O1": "3 V (1 at 1.76 and 2 at 1.97 Å)", "O2": "3 V (1 at 1.92 and 2 at 1.95 Å)", "F": "3 V (2 at 2.03 and 1 at 2.26 Å)"}, "shortest_distances_of_other_pairs_Å": {"V–V": 2.98}, "lowest_mixture_of_other_formulas": [{"formula": "V3O5F", "space_group": "Pmn2_1", "share_of_atoms": 0.75, "formation_energy_eV_per_atom": -2.609, "structure_is_from": "the Materials Project"}, {"formula": "VOF", "space_group": "Pmn2_1", "share_of_atoms": 0.25, "formation_energy_eV_per_atom": -2.847, "structure_is_from": "our own calculations"}], "energy_above_that_mixture_meV_per_atom": 4}, "measured": ["Measured on V2O3F (rutile, P42/mnm): density 4.57 g/cm³ (X-ray density, X-ray cell)."], "structure": {"cell": {"a": 2.984, "b": 6.293, "c": 6.684}, "sites": [["V", "2a", 0, 0, 0], ["V", "2b", 0.5, 0, 0.4554], ["O", "2a", 0, 0, 0.2628], ["O", "4e", 0.5, 0.1942, 0.9601], ["F", "2a", 0, 0, 0.6617]], "relaxed_in": "r²SCAN+U (U = 1 eV on V)", "before_relaxation": {"source": "a calculated one from the Alexandria database", "space_group": "Amm2", "cell": {"a": 2.997, "b": 6.487, "c": 6.77}, "sites": [["V", "2a", 0, 0, 0], ["V", "2b", 0.5, 0, 0.4618], ["O", "2a", 0, 0, 0.2772], ["O", "4e", 0.5, 0.1961, 0.9809], ["F", "2a", 0, 0, 0.6782]]}}, "notes_on_the_results": {"notes": ["Through its 5 O and 1 F, V1 shares edges with 2 V, and corners with 8 V (V–O/F–V 129 to 133°). Through its 4 O and 2 F, V2 shares edges with 2 V, and corners with 8 V (V–O/F–V 129 to 133°).", "The crystal lies 5 meV per atom above another structure of this formula, one from the Materials Project in space group Imma. That structure has a formation energy of −2.670 eV per atom and 10.5 Å³ per atom, and is listed with 12 atoms in its primitive cell. On its own mesh of k-points, that structure's gap is 0.4 eV in r²SCAN+U (a full calculation may find another magnetic order, and a gap that differs by about 1 eV).", "Occupations of the d shells' natural orbitals, out of 1 for each spin, with U = 1 eV on V: V1, majority 0.95, 0.34, 0.32, 0.31, 0.30 and minority 0.27, 0.26, 0.16, 0.15, 0.09; V2, majority 0.98, 0.91, 0.29, 0.20, 0.18 and minority 0.23, 0.18, 0.11, 0.08, 0.05.", "The electrons with a U may settle in several states, and this is the lowest that a search found in this cell.", "The band gap is indirect, from the zone-boundary point k = (0.5, 0, 1) to the zone-boundary point k = (0.5, 0.5, 0.5). Both edges of the gap belong to the majority spin. The least direct gap within one spin lies at a point near k = (0.5, 0.67, 0). Here k is in the reciprocal axes of the conventional cell."]}, "run_times": {"relaxation_and_ground_state": ["The learned potential PET-OMat, first guess at the structure, which DFT may not use (6 atoms): 9 s on 4 vCPUs (AMD EPYC).", "r²SCAN+U single point, 20 runs: from 6 s (6 atoms, 300 k-points, light settings) to 20 s (6 atoms, 768 k-points, spin-polarised) on 4 vCPUs (AMD EPYC), summing to 3.9 min.", "r²SCAN+U single point, 7 runs (spin-polarised): from 13 s (12 atoms, 192 k-points, light settings) to 73 s (24 atoms, 192 k-points) on 16 vCPUs (AMD EPYC), summing to 3.1 min.", "r²SCAN+U search for the lowest filling of the orbitals, 2 runs (6 atoms, 54 k-points, spin-polarised, light settings): 5 to 22 s each on 4 vCPUs (AMD EPYC).", "r²SCAN+U relaxation (6 atoms, 300 k-points, spin-polarised, 6 steps): 22 s on 4 vCPUs (AMD EPYC).", "r²SCAN+U relaxation, 4 runs (spin-polarised): from 13 s (12 atoms, 72 k-points, 6 steps) to 57 s (24 atoms, 80 k-points, 7 steps) on 16 vCPUs (AMD EPYC), summing to 2.0 min.", "r²SCAN+U single point with band energies (6 atoms, 768 k-points, bands at 283 k-points, spin-polarised): 12 s on 16 vCPUs (AMD EPYC).", "r²SCAN+U single point with band energies (6 atoms, 768 k-points, bands at 26 k-points, spin-polarised): 21 s on 4 vCPUs (AMD EPYC).", "Together these used 1.8 vCPU-hours."]}}